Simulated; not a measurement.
{"formula": "Sc3RhSi3", "space_group": "Pnma", "property": "magnetic moments under pressure", "method": {"name": "r²SCAN, from cells of slightly less and more volume with the shape and atoms relaxed, at 0 K", "program": "dft", "known_error": "In our tests of r²SCAN on three strongly magnetic metals, the net moment's fall with pressure was within 12% of the measured one in two of them, but three times too small in YFe₂, and in 29 crystals whose d ln m/d ln V was 1 or more, another meta-GGA found no magnetic order in half, and typically differed by a factor of two in the rest."}, "caution": "The crystal's structure or ground state is in some doubt; see the notes after the results.", "values": {"log_moment_slope_with_log_volume": null, "hydrostatic_bulk_modulus_GPa": 126}, "structure": {"cell": {"a": 11.679, "b": 4.016, "c": 10.194}, "sites": [["Sc", "4c", 0.0206, 0.25, 0.1227], ["Sc", "4c", 0.1017, 0.25, 0.42], ["Sc", "4c", 0.2996, 0.25, 0.1581], ["Rh", "4c", 0.1784, 0.25, 0.8887], ["Si", "4c", 0.0446, 0.25, 0.6946], ["Si", "4c", 0.3228, 0.25, 0.5138], ["Si", "4c", 0.3419, 0.25, 0.7494]], "relaxed_in": "r²SCAN", "starting_structure": "a calculated one from the Materials Project"}, "ground_state": {"method": "r²SCAN", "program": "dft", "energy_above_hull_meV_per_atom": 0, "magnetic_order": "ferromagnetic", "kind_of_order_is_decided_in_this_method": false}, "notes_on_the_results": {"notes": ["With 2% less and more volume (steps of 0.02 in ln V), and the shape and atoms relaxed, in the same magnetic order, the pressure changes by +2.64 and −2.42 GPa, which is a bulk modulus of 126 GPa. Each 1% of volume changes a by 0.34%, b by 0.34% and c by 0.32%.", "The moments are too weak for a slope, at 0.042 μB per atom. From the squeezed cell to the stretched one, the integral of the spin density's size is 0.042, 0.042 and 0.042 μB per atom.", "The remaining notes are on the crystal's structure and ground state.", "Learned potentials relaxed some other structures of this formula and put them higher, and DFT didn't calculate them, so one may still be lower.", "The magnetic order is undecided, since the lowest states are too close to rank with confidence. DFT often gives a metal weak moments that the real one lacks, so this one's may not be real."]}, "run_times": {"this_property": ["r²SCAN relaxation in a fixed cell, 6 runs (28 atoms, 216 k-points, spin-polarised): from 2.1 min (3 steps) to 3.5 min (4 steps) on 16 vCPUs (AMD EPYC), summing to 18 min."]}}